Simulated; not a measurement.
{"formula": "C10H15ClN4O2S", "space_group": "P-1", "property": "orbital make-up of the electronic states", "method": {"name": "r²SCAN+rVV10, with Löwdin's projections of the states", "program": "our DFT code", "known_error": "In our tests on 61 crystals, our DFT code and VASP agreed within 0.05 eV on a centre and 1 point on a share nine times in ten, but another choice of orbitals often changes a share by 10 to 60% of itself, and typically moves a centre by 0.1 eV, or by 0.3 for an early metal's d and 0.7 for a metal's p."}, "notes": ["Our DFT code projects the states on free atoms' orbitals, made orthogonal by Löwdin's method, and our own script averages over energy, so counts and shares are approximate.", "A shell's centre is the mean energy of the middle 80% of its filled states, over all its element's atoms, and its marks are the means around their 10% and 90% points. Its count includes its share of the bonds, so a formally empty shell has one too.", "Energies are from the valence-band top, and states are counted down to −12 eV. A shell may have gaps between its marks, so its centre is a mean and needn't be a level. Weight in a distant band can pull a mark far out, and the centre too.", "The shares of the highest filled and the lowest empty state are means over any states that are degenerate with them. Those within 0.3 eV can differ, since a flatter band nearby can outweigh that state.", "The rest of the states lies in shells that aren't named, such as most elements' outer s, or in no orbital, as between the atoms."], "caution": "Some of these results are doubtful; see the notes after them.", "structure": {"cell": {"a": 7.555, "b": 7.925, "c": 12.3, "alpha": 76.02, "beta": 77.1, "gamma": 63.02}, "sites": [["C", "2i", 0.0312, 0.2943, 0.196], ["C", "2i", 0.0315, 0.0194, 0.684], ["C", "2i", 0.0881, 0.9701, 0.2108], ["C", "2i", 0.0891, 0.6868, 0.7016], ["C", "2i", 0.1254, 0.8452, 0.6396], ["C", "2i", 0.1814, 0.7952, 0.1574], ["C", "2i", 0.1784, 0.4971, 0.6611], ["C", "2i", 0.258, 0.8293, 0.5342], ["C", "2i", 0.42, 0.1398, 0.3254], ["C", "2i", 0.4249, 0.7326, 0.8519], ["H", "2i", 0.0638, 0.4097, 0.1427], ["H", "2i", 0.0676, 0.7813, 0.1226], ["H", "2i", 0.0958, 0.4136, 0.7076], ["H", "2i", 0.1416, 0.1504, 0.5578], ["H", "2i", 0.1998, 0.1255, 0.0772], ["H", "2i", 0.168, 0.5152, 0.5717], ["H", "2i", 0.2412, 0.667, 0.2204], ["H", "2i", 0.3015, 0.8008, 0.0905], ["H", "2i", 0.2822, 0.7967, 0.9043], ["H", "2i", 0.3402, 0.6918, 0.5046], ["H", "2i", 0.3888, 0.3549, 0.7567], ["H", "2i", 0.4134, 0.0102, 0.8047], ["H", "2i", 0.419, 0.6349, 0.8054], ["H", "2i", 0.4577, 0.3481, 0.0929], ["H", "2i", 0.4912, 0.8414, 0.3583], ["O", "2i", 0.0511, 0.1788, 0.6311], ["O", "2i", 0.3869, 0.3931, 0.6746], ["N", "2i", 0.1138, 0.1275, 0.1562], ["N", "2i", 0.277, 0.9827, 0.479], ["N", "2i", 0.4025, 0.9744, 0.3837], ["N", "2i", 0.4615, 0.8854, 0.7736], ["S", "2i", 0.3034, 0.3472, 0.3756], ["Cl", "2i", 0.3068, 0.2287, 0.9189]], "relaxed_in": "r²SCAN+rVV10", "starting_structure": "a measured one from the Crystallography Open Database"}, "values": {"filled_shells": {"C 2p": {"electrons_per_atom": 2.6, "centre_eV": -5.7, "lower_mark_eV": -9.2, "upper_mark_eV": -2.1}, "H 1s": {"electrons_per_atom": 0.6, "centre_eV": -6.14, "lower_mark_eV": -10.0, "upper_mark_eV": -3.0}, "O 2p": {"electrons_per_atom": 4.6, "centre_eV": -4.8, "lower_mark_eV": -9.0, "upper_mark_eV": -1.5}, "N 2p": {"electrons_per_atom": 3.3, "centre_eV": -6.09, "lower_mark_eV": -10.2, "upper_mark_eV": -1.1}, "S 3p": {"electrons_per_atom": 4.4, "centre_eV": -1.06, "lower_mark_eV": -4.6, "upper_mark_eV": 0.0}, "Cl 3p": {"electrons_per_atom": 5.7, "centre_eV": -1.51, "lower_mark_eV": -2.1, "upper_mark_eV": -1.1}}, "shares_within_0.3_eV_of_the_valence_band_top_percent": {"S 3p": 76, "N 2p": 11, "C 2p": 7, "O 2p": 1, "H 1s": 1, "Cl 3p": 1, "the rest": 3}, "shares_within_0.3_eV_of_the_conduction_band_bottom_percent": {"C 2p": 51, "N 2p": 38, "S 3p": 3, "O 2p": 3, "H 1s": 2, "the rest": 3}, "shares_of_the_highest_filled_state_percent": {"S 3p": 81, "N 2p": 7, "C 2p": 6, "H 1s": 1, "Cl 3p": 1, "O 2p": 1, "the rest": 3}, "shares_of_the_lowest_empty_state_percent": {"C 2p": 52, "N 2p": 37, "O 2p": 4, "H 1s": 2, "S 3p": 2, "the rest": 3}}, "ground_state": {"method": "r²SCAN+rVV10", "program": "our DFT code", "energy_above_hull_meV_per_atom": 216, "magnetic_order": "none"}, "notes_on_the_results": {"notes": ["What a shell has below the lowest energy that is counted, as in the 2s bands of N, O and F, is left out, so its count can be short. That limit may run through a band here, so the marks and centres of H 1s and N 2p may depend on it.", "The remaining notes are on the crystal's structure and ground state.", "In our tests on crystals of molecules, so narrow a gap in r²SCAN+rVV10 was typically 25 to 40% narrower than HSE06's, which may itself be too narrow."]}, "run_times": {"this_property": ["Our DFT code, r²SCAN+rVV10 single point with density of states (66 atoms, 48 k-points, 360-point k-mesh for the density of states): 3.1 min on 16 vCPUs (Intel Xeon)."]}}